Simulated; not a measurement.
{"formula": "NbAs", "space_group": "I4_1md", "property": "shifts of the vibrations at Γ with pressure", "method": {"name": "harmonic modes at Γ, from force constants by perturbation theory in r²SCAN, in cells with 2% less and more volume, with the shape and atoms relaxed", "program": "Our DFT code, with our own scripts for the modes and their slopes", "known_error": "In our only test on a metal, Sb, the slope was nearly twice the measured one, while in 14 insulators without moments, half of 62 measured slopes, all under 10 cm⁻¹ per GPa, were met within 0.4."}, "notes": ["A Grüneisen parameter is −d ln ν/d ln V, and a slope is that times the frequency over the bulk modulus, both at zero pressure and 0 K.", "In our tests, two codes' Grüneisen parameters differed by up to 0.15 for lines above 170 cm⁻¹, and mostly by up to 0.4 for those from 90 to 150, and none under 90 was compared. For a line near 90 cm⁻¹ that pressure softens fast, they were −5.9 and −4.4.", "The k-points can move a metal's low modes far: in our tests a denser mesh raised one by half in one metal, and made a large imaginary one real in another."], "caution": "Some of these results are doubtful; see the notes after them.", "values": {"highest_mode_slope_cm-1_per_GPa": 2.1, "highest_mode_gruneisen_parameter": 1.32, "least_gruneisen_parameter_of_modes_from_50_cm-1": 1.2, "modes": [{"frequency_cm-1": 149, "symmetry": "E", "allowed_in": "Raman and infrared", "gruneisen_parameter": 1.2, "slope_cm-1_per_GPa": 1.0, "kinetic_energy_and_motion": "As 52%, Nb 48%"}, {"frequency_cm-1": 231, "symmetry": "B1", "allowed_in": "Raman", "gruneisen_parameter": 1.56, "slope_cm-1_per_GPa": 2.1, "kinetic_energy_and_motion": "Nb 94%"}, {"frequency_cm-1": 246, "symmetry": "E", "allowed_in": "Raman and infrared", "gruneisen_parameter": 1.93, "slope_cm-1_per_GPa": 2.8, "kinetic_energy_and_motion": "Nb 51%, As 49%; stretches Nb–As"}, {"frequency_cm-1": 247, "symmetry": "B1", "allowed_in": "Raman", "gruneisen_parameter": 1.51, "slope_cm-1_per_GPa": 2.2, "kinetic_energy_and_motion": "As 94%"}, {"frequency_cm-1": 258, "symmetry": "E", "allowed_in": "Raman and infrared", "gruneisen_parameter": 2.04, "slope_cm-1_per_GPa": 3.1, "kinetic_energy_and_motion": "As 55%, Nb 45%; stretches Nb–As"}, {"frequency_cm-1": 268, "symmetry": "A1", "allowed_in": "Raman and infrared", "gruneisen_parameter": 1.32, "slope_cm-1_per_GPa": 2.1, "kinetic_energy_and_motion": "As 55%, Nb 45%; stretches Nb–As"}], "bulk_modulus_GPa": 170, "percent_change_of_axes_for_1_percent_of_volume": {"a": 0.27, "c": 0.46}}, "measured": ["The measured highest Raman-active phonon that isn't an LO mode is 268 cm⁻¹, at room temperature, by Raman spectroscopy, on a single crystal (Liu et al., arXiv:1603.05741, 2016).", "A measured frequency includes anharmonicity, which a harmonic one leaves out, and a mode that the measurement doesn't see can lie higher.", "Measured: bulk modulus 179.6 GPa (tetragonal, powder, 300 K, high-pressure XRD)."], "structure": {"cell": {"a": 3.458, "c": 11.763}, "sites": [["Nb", "4a", 0, 0, 0], ["As", "4a", 0, 0, 0.4178]], "relaxed_in": "r²SCAN", "starting_structure": "a measured one from the Crystallography Open Database"}, "ground_state": {"method": "r²SCAN", "program": "our DFT code", "energy_above_hull_meV_per_atom": 0, "magnetic_order": "none"}, "notes_on_the_results": {"notes": ["If it's really a metal, free electrons largely hide the infrared lines.", "A separate calculation of its harmonic spectrum, by frozen waves, found no imaginary mode at its own wavevectors.", "The remaining notes are on the crystal's structure and ground state.", "Only estimates put some other structures of this formula higher, so one may still be lower. They rest partly on a stored DFT result in ABINIT's r²SCAN, shifted by a fit to the scale of our DFT code's r²SCAN, and partly on a structure that a learned potential relaxed, and DFT didn't.", "The ground state's bands, in r²SCAN, touch or overlap only slightly, and that functional can close a real gap."]}, "run_times": {"this_property": ["Our DFT code, r²SCAN relaxation in a fixed cell, 5 runs (4 atoms, 3,087 k-points): from 9 s (1 step) to 35 s (3 steps) on 16 vCPUs, summing to 94 s.", "Our DFT code, r²SCAN DFPT Γ-point phonons with their ground state, 3 runs (4 atoms, 3,087 k-points): 3.1 to 4.8 min each on 16 vCPUs (AMD EPYC), summing to 12 min.", "Together these used 3.6 vCPU-hours."]}}